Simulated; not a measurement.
{"formula": "SnS", "space_group": "Pnma", "property": "the elastic constants, and the bulk, shear and Young's moduli, in HSE06+D3", "method": {"name": "small strains in HSE06, starting from the crystal as relaxed in HSE06+D3", "program": "dft", "run_in": "HSE06+D3", "as_run": ["The DFT code strained the relaxed crystal in HSE06+D3. Its stresses are corrected for a coarse k-mesh by runs of r²SCAN+rVV10."], "by_quantity": ["bulk modulus: HSE06+D3, Hill's mean"], "in_general": "The crystal is relaxed in HSE06, with D3 dispersion if its ground state is in HSE06+D3 or has layers, chains or molecules, and strained slightly along each independent direction, in its magnetic order. Each cell's atoms are relaxed on a coarse k-mesh, and r²SCAN's change of stress on a fine one corrects for that, except in magnetic, correlated or nearly gapless insulators. The moduli are Hill's means at 0 K. The DFT code relaxes the crystal and each strained cell's atoms, and gives the stresses. Our own scripts combine them and fit the constants."}, "notes": ["The DFT code strained the relaxed crystal in HSE06+D3. Its stresses are corrected for a coarse k-mesh by runs of r²SCAN+rVV10."], "values": {"bulk_modulus_in_HSE06+D3_in_GPa": 41, "shear_modulus_in_HSE06+D3_in_GPa": 29, "Young's_modulus_in_HSE06+D3_in_GPa": 70}, "structure": {"cell": {"a": 10.962, "b": 3.937, "c": 4.273}, "sites": [["Sn", "4c", 0.1167, 0.25, 0.1185], ["S", "4c", 0.352, 0.25, 0.0198]], "relaxed_in": "HSE06+D3", "starting_structure": "a measured one from the Crystallography Open Database"}, "notes_on_the_results": {"notes": ["Elastic constants in GPa (atoms relaxed under strains of about 1%, x along a and y in the plane of a and b): C₁₁ = 77.7, C₁₂ = 19.7, C₁₃ = 23.5, C₂₂ = 96.7, C₂₃ = 39.9, C₃₃ = 46.1, C₄₄ = 49.6, C₅₅ = 31.8, C₆₆ = 35.2.", "A polycrystal, by Hill's mean: bulk modulus 41.0 GPa, shear modulus 28.7 GPa, Young's modulus 69.7 GPa, Poisson's ratio 0.22.", "Held at the hybrid's lattice and not its own, and with its atoms relaxed, r²SCAN+rVV10 gives a bulk modulus of 48.5 GPa and a shear modulus of 28.2 GPa."]}, "run_times": {"this_calculation": ["r²SCAN+rVV10 relaxation in a fixed cell for the elastic constants, 7 runs (8 atoms, 288 k-points): from 20 s (4 steps) to 58 s (5 steps) on 16 vCPUs, summing to 4.5 min.", "HSE06+D3 relaxation in a fixed cell for the elastic constants, 6 runs (8 atoms, 50 k-points): from 2.2 min to 5.9 min (both of those: 6 steps) on 16 vCPUs, summing to 23 min.", "r²SCAN+rVV10 single point for the elastic constants, 6 runs (8 atoms, 50 k-points): 11 to 15 s each on 4 vCPUs (AMD EPYC), summing to 77 s.", "r²SCAN+rVV10 single point for the elastic constants, 6 runs (8 atoms, 288 k-points): 5 to 12 s each on 16 vCPUs, summing to 48 s.", "Together these used 7.7 vCPU-hours."]}}